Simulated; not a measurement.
{"formula": "NbNiCu", "space_group": "Imm2", "property": "plasma frequency and Fermi velocity", "method": {"name": "r²SCAN", "program": "The DFT code and BoltzTraP2 26.3.1", "known_error": "In our tests on 28 metals, its plasma frequencies missed the measured ones by 13% in the median and were mostly too high, most of all in the magnets Fe and FeSn, at 1.7 and 2.6 times the measured."}, "notes": ["BoltzTraP2 interpolated the bands from 795 irreducible k-points. The sums over the Fermi surface are at 300 K, without spin–orbit coupling. The plasma frequency is Drude's, unscreened. All electrons are taken to have one mean free path λ, which isn't calculated. Correlations that make electrons heavier are left out."], "structure": {"cell": {"a": 2.692, "b": 3.697, "c": 7.96}, "sites": [["Nb", "2a", 0, 0, 0], ["Ni", "2a", 0, 0, 0.3288], ["Cu", "2a", 0, 0, 0.6752]], "relaxed_in": "r²SCAN", "starting_structure": "a calculated one from the Alexandria database"}, "values": {"plasma_frequency_eV": 5.26, "rms_fermi_velocity_1e5_m_per_s": 5.11, "resistivity_times_mean_free_path_1e-16_ohm_m2": 9.87, "lowest_plasma_frequency_eV": 3.76, "highest_plasma_frequency_eV": 6.95, "resistivity_times_mean_free_path_along_best_axis_1e-16_ohm_m2": 6.31, "resistivity_times_mean_free_path_along_worst_axis_1e-16_ohm_m2": 17.1}, "ground_state": {"method": "r²SCAN", "program": "dft", "energy_above_hull_meV_per_atom": 68, "magnetic_order": "none"}, "notes_on_the_results": {"notes": ["The plasma frequency is 6.95 eV along a, 4.55 along b and 3.76 along c, with a root mean square of 5.26. On their own k-mesh, these sums have 0.54 states per eV and atom at the Fermi level.", "The resistivity times λ is 6.31 × 10⁻¹⁶ Ω m² along a, 11.5 along b and 17.1 along c, with a harmonic mean of 9.87."]}, "run_times": {"this_property": ["r²SCAN single point with band energies, 3 runs (3 atoms, 1,125 k-points): from 7 s (bands at 308 k-points) to 10 s (bands at 320 k-points) on 4 vCPUs (AMD EPYC), summing to 27 s.", "BoltzTraP2, band interpolation and Boltzmann transport, 2 runs (3 atoms, 3 bands): 6 s (308 irreducible k-points) and 8 s (795 irreducible k-points) on 4 vCPUs (AMD EPYC).", "Together these used 2.7 vCPU-minutes."]}}